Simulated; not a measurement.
{"formula": "CaPtAs", "space_group": "I4_1md", "property": "shifts of the vibrations at Γ with pressure", "method": {"name": "harmonic modes at Γ, from force constants by perturbation theory in r²SCAN, in cells with 2% less and more volume, with the shape and atoms relaxed", "program": "The DFT code, with our own scripts for the modes and their slopes", "known_error": "In our only test on a metal, Sb, the slope was nearly twice the measured one, while in 14 insulators without moments, half of 62 measured slopes, all under 10 cm⁻¹ per GPa, were met within 0.4."}, "notes": ["A Grüneisen parameter is −d ln ν/d ln V, and a slope is that times the frequency over the bulk modulus, both at zero pressure and 0 K.", "Under 50 cm⁻¹ neither a Grüneisen parameter nor a slope counts as a value, since a small error in the forces can change them much.", "In our tests, two codes' Grüneisen parameters differed by up to 0.15 for lines above 170 cm⁻¹, and mostly by up to 0.4 for those from 90 to 150, and none under 90 was compared. For a line near 90 cm⁻¹ that pressure softens fast, they were −5.9 and −4.4.", "In our tests on 20 non-magnetic metals in r²SCAN, 1.5 times the k-points along each axis changed the highest line's Grüneisen parameter by 3% or less in 18, and by 10 and 14% in the other two.", "The k-points can move a metal's low modes far: in our tests a denser mesh raised one by half in one metal, and made a large imaginary one real in another.", "The values leave out spin–orbit coupling."], "caution": "Some of these results are doubtful; see the notes after them.", "values": {"highest_mode_slope_cm-1_per_GPa": 5.0, "highest_mode_gruneisen_parameter": 1.83, "least_gruneisen_parameter_of_modes_from_50_cm-1": -0.5, "modes": [{"frequency_cm-1": 29, "symmetry": "E", "allowed_in": "Raman and infrared", "gruneisen_parameter": null, "slope_cm-1_per_GPa": null, "kinetic_energy_and_motion": "Pt 66%, As 24%"}, {"frequency_cm-1": 31, "symmetry": "E", "allowed_in": "Raman and infrared", "gruneisen_parameter": null, "slope_cm-1_per_GPa": null, "kinetic_energy_and_motion": "Pt 64%, As 25%"}, {"frequency_cm-1": 49, "symmetry": "E", "allowed_in": "Raman and infrared", "gruneisen_parameter": null, "slope_cm-1_per_GPa": null, "kinetic_energy_and_motion": "Pt 75%, As 21%"}, {"frequency_cm-1": 55, "symmetry": "E", "allowed_in": "Raman and infrared", "gruneisen_parameter": 1.3, "slope_cm-1_per_GPa": 0.8, "kinetic_energy_and_motion": "Pt 74%, As 21%"}, {"frequency_cm-1": 64, "symmetry": "E", "allowed_in": "Raman and infrared", "gruneisen_parameter": 1.5, "slope_cm-1_per_GPa": 1.1, "kinetic_energy_and_motion": "Pt 79%, As 19%"}, {"frequency_cm-1": 67, "symmetry": "B1", "allowed_in": "Raman", "gruneisen_parameter": 1.6, "slope_cm-1_per_GPa": 1.2, "kinetic_energy_and_motion": "Pt 74%, As 20%"}, {"frequency_cm-1": 69, "symmetry": "B1", "allowed_in": "Raman", "gruneisen_parameter": 1.3, "slope_cm-1_per_GPa": 1.0, "kinetic_energy_and_motion": "Pt 74%, As 20%"}, {"frequency_cm-1": 78, "symmetry": "E", "allowed_in": "Raman and infrared", "gruneisen_parameter": -0.5, "slope_cm-1_per_GPa": -0.4, "kinetic_energy_and_motion": "As 73%, Pt 22%"}, {"frequency_cm-1": 88, "symmetry": "E", "allowed_in": "Raman and infrared", "gruneisen_parameter": 0.1, "slope_cm-1_per_GPa": 0.1, "kinetic_energy_and_motion": "As 58%, Pt 35%"}, {"frequency_cm-1": 92, "symmetry": "E", "allowed_in": "Raman and infrared", "gruneisen_parameter": 0.1, "slope_cm-1_per_GPa": 0.1, "kinetic_energy_and_motion": "As 61%, Pt 30%"}, {"frequency_cm-1": 100, "symmetry": "A1", "allowed_in": "Raman and infrared", "gruneisen_parameter": 2.3, "slope_cm-1_per_GPa": 2.5, "kinetic_energy_and_motion": "Pt 89%"}, {"frequency_cm-1": 105, "symmetry": "A1", "allowed_in": "Raman and infrared", "gruneisen_parameter": 2.1, "slope_cm-1_per_GPa": 2.5, "kinetic_energy_and_motion": "Pt 89%"}, {"frequency_cm-1": 111, "symmetry": "B1", "allowed_in": "Raman", "gruneisen_parameter": 2.2, "slope_cm-1_per_GPa": 2.8, "kinetic_energy_and_motion": "Pt 86%"}, {"frequency_cm-1": 130, "symmetry": "E", "allowed_in": "Raman and infrared", "gruneisen_parameter": 2.8, "slope_cm-1_per_GPa": 4.1, "kinetic_energy_and_motion": "Ca 92%"}, {"frequency_cm-1": 134, "symmetry": "E", "allowed_in": "Raman and infrared", "gruneisen_parameter": 3.0, "slope_cm-1_per_GPa": 4.5, "kinetic_energy_and_motion": "Ca 88%"}, {"frequency_cm-1": 136, "symmetry": "A1", "allowed_in": "Raman and infrared", "gruneisen_parameter": 2.1, "slope_cm-1_per_GPa": 3.2, "kinetic_energy_and_motion": "Ca 86%"}, {"frequency_cm-1": 139, "symmetry": "B1", "allowed_in": "Raman", "gruneisen_parameter": 1.8, "slope_cm-1_per_GPa": 2.7, "kinetic_energy_and_motion": "Ca 92%"}, {"frequency_cm-1": 140, "symmetry": "B1", "allowed_in": "Raman", "gruneisen_parameter": 1.8, "slope_cm-1_per_GPa": 2.8, "kinetic_energy_and_motion": "Ca 92%"}, {"frequency_cm-1": 152, "symmetry": "E", "allowed_in": "Raman and infrared", "gruneisen_parameter": 2.6, "slope_cm-1_per_GPa": 4.3, "kinetic_energy_and_motion": "Ca 92%"}, {"frequency_cm-1": 154, "symmetry": "A1", "allowed_in": "Raman and infrared", "gruneisen_parameter": 1.4, "slope_cm-1_per_GPa": 2.5, "kinetic_energy_and_motion": "Ca 93%"}, {"frequency_cm-1": 158, "symmetry": "A1", "allowed_in": "Raman and infrared", "gruneisen_parameter": 1.4, "slope_cm-1_per_GPa": 2.5, "kinetic_energy_and_motion": "Ca 95%"}, {"frequency_cm-1": 158, "symmetry": "E", "allowed_in": "Raman and infrared", "gruneisen_parameter": 2.5, "slope_cm-1_per_GPa": 4.4, "kinetic_energy_and_motion": "Ca 86%"}, {"frequency_cm-1": 167, "symmetry": "B1", "allowed_in": "Raman", "gruneisen_parameter": 1.4, "slope_cm-1_per_GPa": 2.5, "kinetic_energy_and_motion": "Ca 87%"}, {"frequency_cm-1": 169, "symmetry": "E", "allowed_in": "Raman and infrared", "gruneisen_parameter": 2.4, "slope_cm-1_per_GPa": 4.5, "kinetic_energy_and_motion": "Ca 86%"}, {"frequency_cm-1": 175, "symmetry": "E", "allowed_in": "Raman and infrared", "gruneisen_parameter": 2.3, "slope_cm-1_per_GPa": 4.5, "kinetic_energy_and_motion": "Ca 82%, As 16%"}, {"frequency_cm-1": 222, "symmetry": "A1", "allowed_in": "Raman and infrared", "gruneisen_parameter": 1.97, "slope_cm-1_per_GPa": 4.8, "kinetic_energy_and_motion": "As 84%; stretches Pt–As"}, {"frequency_cm-1": 223, "symmetry": "B1", "allowed_in": "Raman", "gruneisen_parameter": 1.91, "slope_cm-1_per_GPa": 4.7, "kinetic_energy_and_motion": "As 79%, Pt 18%; stretches Pt–As"}, {"frequency_cm-1": 226, "symmetry": "A1", "allowed_in": "Raman and infrared", "gruneisen_parameter": 1.87, "slope_cm-1_per_GPa": 4.7, "kinetic_energy_and_motion": "As 83%; stretches Pt–As"}, {"frequency_cm-1": 227, "symmetry": "B1", "allowed_in": "Raman", "gruneisen_parameter": 1.74, "slope_cm-1_per_GPa": 4.4, "kinetic_energy_and_motion": "As 88%; stretches Pt–As"}, {"frequency_cm-1": 232, "symmetry": "E", "allowed_in": "Raman and infrared", "gruneisen_parameter": 2.01, "slope_cm-1_per_GPa": 5.2, "kinetic_energy_and_motion": "As 75%, Pt 22%; stretches Pt–As"}, {"frequency_cm-1": 236, "symmetry": "E", "allowed_in": "Raman and infrared", "gruneisen_parameter": 1.97, "slope_cm-1_per_GPa": 5.2, "kinetic_energy_and_motion": "As 77%, Pt 20%; stretches Pt–As"}, {"frequency_cm-1": 238, "symmetry": "B1", "allowed_in": "Raman", "gruneisen_parameter": 1.62, "slope_cm-1_per_GPa": 4.3, "kinetic_energy_and_motion": "As 85%; stretches Pt–As"}, {"frequency_cm-1": 239, "symmetry": "A1", "allowed_in": "Raman and infrared", "gruneisen_parameter": 1.62, "slope_cm-1_per_GPa": 4.3, "kinetic_energy_and_motion": "As 84%; stretches Pt–As"}, {"frequency_cm-1": 247, "symmetry": "E", "allowed_in": "Raman and infrared", "gruneisen_parameter": 1.83, "slope_cm-1_per_GPa": 5.0, "kinetic_energy_and_motion": "As 76%, Pt 21%; stretches Pt–As"}], "bulk_modulus_GPa": 90, "percent_change_of_axes_for_1_percent_of_volume": {"a": 0.47, "c": 0.07}}, "structure": {"cell": {"a": 4.193, "c": 43.923}, "sites": [["Ca", "4a", 0, 0, 0], ["Ca", "4a", 0, 0, 0.1663], ["Ca", "4a", 0, 0, 0.3328], ["Pt", "4a", 0, 0, 0.5276], ["Pt", "4a", 0, 0, 0.6936], ["Pt", "4a", 0, 0, 0.8613], ["As", "4a", 0, 0, 0.4721], ["As", "4a", 0, 0, 0.6385], ["As", "4a", 0, 0, 0.8057]], "relaxed_in": "r²SCAN", "starting_structure": "a calculated one from the Materials Project"}, "ground_state": {"method": "r²SCAN", "program": "dft", "energy_above_hull_meV_per_atom": 7, "magnetic_order": "none"}, "notes_on_the_results": {"notes": ["If it's really a metal, free electrons largely hide the infrared lines.", "A separate calculation of its harmonic spectrum, by frozen waves, found no imaginary mode at its own wavevectors.", "The remaining notes are on the crystal's structure and ground state.", "The crystal lies 7 meV per atom above another structure of this formula, one from Alexandria in space group I4_1md too but with its atoms arranged differently."]}, "run_times": {"this_property": ["r²SCAN relaxation in a fixed cell, 7 runs (18 atoms, 288 k-points): from 16 s (1 step) to 73 s (3 steps) on 16 vCPUs, summing to 5.6 min.", "r²SCAN DFPT Γ-point phonons with their ground state, 3 runs (18 atoms, 288 k-points): 2.1 to 4.7 h each on 16 vCPUs, summing to 8.8 h.", "Together these used 143 vCPU-hours."]}}